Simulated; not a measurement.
{"formula": "ScGeSbO6", "space_group": "P4_2nm", "property": "point defect", "of": {"defect": "Cr on Sc's site"}, "method": {"name": "r²SCAN supercell at one k-point, searched from several starting structures in PBEsol, corrected for its size, and set against HSE06's band edges", "program": "VASP 6.6.1, with our DFT code for the band edges and the permittivity, and pydefect 0.10.1 for the correction", "known_error": "Twenty-nine levels of Ti to Cu, nearly all in tetrahedral semiconductors, were 0.2 eV from measured ones on average, but both in gaps of over 3.5 eV were 0.8 too high; formation energies were 0.5 eV off for Schottky and Frenkel pairs, nearly all in halides, and a like calculation of neutral oxygen vacancies was 0.8 eV off."}, "notes": ["Charges from +3 to −1 were calculated, in a supercell of 90 atoms whose images lie 10.3 Å apart. There, at one mean-value k-point, away from Γ, VASP relaxed 28 defect structures with PBEsol, and then, with r²SCAN, the best at each charge that the defect held. A relaxation stops, often at its first step in the second functional, once it is predicted to gain under 4 meV more in the first or 8 meV in the second, and that gain is counted. One that runs out of steps may have up to 50 meV left. The size correction (after Kumagai and Oba) uses a static permittivity of 12.4 to 14.9 by axis.", "The remaining notes are on the crystal's structure and ground state.", "The gap in r²SCAN is typically 20 to 30% too narrow, by our tests."], "caution": "Some of these results are doubtful; see the notes after them.", "values": {"host_band_gap_eV": 3.79, "stable_charges": [2, 1, 0], "further_charges_may_be_stable": true, "transition_levels": [{"charges": "+2/+1", "above_valence_band_eV": 0.5, "below_conduction_band_eV": 3.29}, {"charges": "+1/0", "above_valence_band_eV": 1.36, "below_conduction_band_eV": 2.43}], "formation_energy_with_fermi_level_at_valence_band_top_eV": {"+3": -1.71, "+2": -2.16, "+1": -1.66, "0": -0.31}, "formation_energy_with_fermi_level_in_mid_gap_eV": -0.31, "growth_for_these_energies": {"favours_the_defect": "most", "chemical_potentials_from_elements_at_0_K_eV": {"Cr": -5.03, "Sc": -8.64}, "in_equilibrium_with": ["the phases into which the crystal would decompose, in its place", "solid GeO₂ from the Materials Project", "solid ScSbO₄ from OQMD", "solid CrGeSbO₆ from the Materials Project"]}, "unpaired_electrons": {"+2": 1, "+1": 2, "0": 3}, "capture_of_a_carrier": {"charge_before": 1, "captures": "electron", "zero_phonon_line_eV": 2.43, "relaxation_energy_eV": 0.74, "mean_phonon_energy_meV": 81, "huang_rhys_factor": 9.1, "classical_barrier_to_nonradiative_capture_eV": 0.97, "emission_peak_if_radiative_eV": 1.69, "emission_width_at_300_K_eV": 0.6}}, "structure": {"cell": {"a": 4.631, "c": 9.16}, "sites": [["Sc", "2a", 0, 0, 0], ["Ge", "2a", 0, 0, 0.332], ["Sb", "2a", 0, 0, 0.6668], ["O", "4c", 0.184, 0.184, 0.4934], ["O", "4c", 0.1955, 0.1955, 0.1784], ["O", "4c", 0.2069, 0.2069, 0.8257]], "relaxed_in": "r²SCAN", "starting_structure": "a calculated one from the Alexandria database"}, "ground_state": {"method": "r²SCAN", "program": "our DFT code", "energy_above_hull_meV_per_atom": 48, "magnetic_order": "none"}, "notes_on_the_results": {"notes": ["Its formation energy is below zero at every Fermi level, so either the crystal takes up this defect in bulk, or a competing phase that would limit it isn't listed.", "Aligned by the mean electrostatic potential, HSE06's valence-band top lies 0.85 eV below r²SCAN's, and its conduction-band bottom 0.33 eV above r²SCAN's, whose gap is 2.61 eV with the supercell's settings. These values leave out spin–orbit coupling, which hardly changes the ground state's gap. Unless it is said below, a deep level stays put while those edges move, so its depth changes by that edge's shift.", "At a charge of +2, with one unpaired electron and 73% of the atoms' spin on one Cr, it has 6 O at 1.88 to 1.91 Å, where Sc had 6 O at 2.08 Å. At a charge of +1, with two unpaired electrons and 90% of the atoms' spin on one Cr, it has 6 O at 1.94 Å, where Sc had 6 O at 2.08 Å. At a charge of 0, with three unpaired electrons and 97% of the atoms' spin on one Cr, it has 6 O at 1.99 Å, where Sc had 6 O at 2.08 Å.", "These energies put the crystal 36 meV per atom above its competing phases of other formulas, so it is taken as level with them, which narrows the chemical potentials' range or fixes them.", "At a charge of +1 the defect can capture an electron from the conduction-band bottom, which frees 2.43 eV. The atoms then move, by 1.0 amu^½ Å in mass-weighted distance, and give 0.74 eV to phonons, so the emission peaks at 1.69 eV. Of that relaxation, 0.32 eV is the correction for the cell's size, mostly for the ions' polarisation beyond it. The motion and its forces are only those within the cell. By the forces that set off that motion, the phonons' mean energy is 81 meV, and so the Huang–Rhys factor is 9.1. That makes the band 0.58 eV wide at half its height in the cold, and 0.60 eV at 300 K. The two states' parabolas cross 0.97 eV up, which is the classical barrier to capture without light. Any error in HSE06's gap passes into these energies. Stiff modes rule the phonons' mean energy, so the Huang–Rhys factor is a lower bound. This isn't the light of a transition within Cr's own d or f shells, which wasn't calculated. In our tests in GaN, this method's emission peaks were 0.15 to 0.9 eV too low.", "At a charge of −1 at least one starting structure didn't settle, or rearranged the whole cell, and is left out. Where Cr has a partly filled d or f shell, its levels are less sure, since r²SCAN misplaces such a shell. At a charge of +3 a state with two unpaired electrons lay lowest in PBEsol, but had some of its charge in a band. So the one that was kept, with no unpaired electrons, may be an excited state, and that charge more stable than it seems.", "With the Fermi level at the valence-band top, the formation energy is 5.96 eV at a charge of −1. By these runs that charge is never stable, and in a larger cell the defect may not keep it.", "O₂ is taken as no richer than at 1000 K and 1 bar, and all else is at 0 K. With the Fermi level less than 1.66 eV above the valence-band top its energy is below zero, so it would form until it had pushed the Fermi level back.", "At a charge of +3, where it isn't stable, the last carriers may be the band's own, which only so small a cell holds near the defect. The level (+2/+1) lies inside r²SCAN's own valence band, and would leave the gap if it moved with that edge to HSE06's. Only the nearest neighbours are listed, so longer bonds may be left out. HSE06 often makes so wide a gap too narrow, by a few tenths of an eV or, in the widest, by over 2 eV, so levels may lie further from one edge or both than is given, and one just inside the true gap may be missed. The edges' error also passes into the formation energies of charged states, and of those with a shallow or localised carrier.", "The remaining notes are on the crystal's structure and ground state.", "The crystal lies 48 meV per atom above another structure of this formula, one from our own calculations in space group P321."]}, "run_times": {"this_property": ["Our DFT code, r²SCAN single point (18 atoms, 75 k-points): 6 s on 4 vCPUs (AMD EPYC).", "Our DFT code, HSE06 single point (18 atoms, 75 k-points): 30 s on 16 vCPUs (AMD EPYC).", "Our DFT code, r²SCAN single point with band energies (18 atoms, 128 k-points, bands at 4 k-points): 9 s on 4 vCPUs (AMD EPYC).", "Our DFT code, r²SCAN DFPT Γ-point phonons, permittivity and Born charges with their ground state (18 atoms, 64 k-points, further k-points of its own for the field's response): 41 s on 16 vCPUs (AMD EPYC).", "pydefect, finite-size charge corrections, 30 runs: 2 to 3 s each on 4 vCPUs, summing to 61 s.", "Its runs, timed or not, include those on the perfect crystal, and any on an element, but not those behind its hull of competing phases."]}}